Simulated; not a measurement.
{"formula": "IrAsS", "space_group": "Pca2_1", "property": "dielectric response", "method": {"name": "r²SCAN perturbation theory, at 0 K", "program": "dft", "known_error": "In our tests against measurements, in r²SCAN, electronic permittivities over 5, in transition metals' compounds, were typically 16% too high (12 crystals), and static ones under 20 in those compounds were 13% off (10, mostly measured at room temperature)."}, "notes": ["The indices and the reflectance, at normal incidence, hold well below the gap and above the vibrations, and the polarisability is by Clausius and Mossotti's relation. A single permittivity is a mean over directions, and the single index and the reflectance follow from the mean electronic permittivity. The principal indices are listed lowest first, and the birefringence is their spread.", "Tensors have x along a and y in the plane of a and b, and a Born tensor is that of the atom at its site's listed position, with a row for each direction of the field.", "The listed frequencies are harmonic, at Γ and transverse, with each degenerate set given once. Stability away from Γ wasn't calculated.", "The static permittivity is for a cell that keeps its shape, so it leaves out any part from a piezoelectric strain.", "The values leave out spin–orbit coupling.", "The remaining notes are on the crystal's structure and ground state.", "The gap in r²SCAN is typically 20 to 30% too narrow, by our tests."], "caution": "Some of these results are doubtful; see the notes after them.", "values": {"static_permittivity": 16.7, "electronic_permittivity": 13.7, "ionic_permittivity": 3.04, "refractive_index": 3.7, "principal_refractive_indices": [3.686, 3.698, 3.711], "birefringence": 0.025, "reflectance_below_the_gap": 0.33, "electronic_polarisability_Å3_per_formula_unit": 9.47, "static_permittivity_tensor": [[16.8, 0, 0], [0, 16.4, 0], [0, 0, 17.0]], "electronic_permittivity_tensor": [[13.7, 0, 0], [0, 13.6, 0], [0, 0, 13.8]], "born_charges_e": [{"site": "Ir", "mean": -3.33, "tensor": [[-3.33, -0.39, 0.53], [-0.5, -3.37, 0.47], [0.45, 0.6, -3.29]]}, {"site": "As", "mean": 2.96, "tensor": [[3.0, -0.06, 0.36], [-0.38, 2.85, -0.32], [0.12, -0.24, 3.04]]}, {"site": "S", "mean": 0.37, "tensor": [[0.33, -0.33, -0.17], [-0.18, 0.51, 0.06], [-0.25, 0.33, 0.26]]}], "infrared_active_frequencies_cm-1": [133, 133, 134, 172, 173, 174, 222, 227, 230, 256, 262, 262, 262, 285, 288, 326, 336, 336, 340, 364, 367, 374, 394, 397], "permittivity_that_each_adds": [0.06, 0.04, 0.05, 0.06, 0.06, 0.06, 0.31, 0.3, 0.38, 0.05, 0.02, 0.42, 0.56, 0.11, 0.51, 0.02, 0.0, 0.02, 0.01, 0.0, 0.0, 0.0, 0.0, 0.0], "other_optical_frequencies_cm-1": [129, 143, 144, 218, 263, 283, 342, 363, 392], "highest_polar_longitudinal_frequency_cm-1": 397}, "structure": {"cell": {"a": 5.811, "b": 5.815, "c": 5.807}, "sites": [["Ir", "4a", 0.0015, 0.2459, 0], ["As", "4a", 0.1167, 0.6336, 0.1162], ["S", "4a", 0.1129, 0.1355, 0.3871]], "relaxed_in": "r²SCAN", "starting_structure": "a calculated one from the Open Quantum Materials Database"}, "ground_state": {"method": "r²SCAN", "program": "dft", "energy_above_hull_meV_per_atom": 0, "magnetic_order": "none"}, "notes_on_the_results": {"notes": ["The k-mesh may be coarse for the vibrations. It wasn't refined further, since a small error in their forces would change the static permittivity by under 4%.", "Of the 3.04 that the ions add to the mean permittivity, 0.56 comes from the vibration at 262 cm⁻¹ (kinetic energy 80% As and 16% Ir), 0.51 from that at 288 cm⁻¹ (70% As and 27% Ir) and 0.42 from that at 262 cm⁻¹ (82% As and 17% Ir). The lowest vibration that adds 0.1 or more is at 222 cm⁻¹ (79% As and 18% Ir), and adds 0.31. The polar vibrations' mean frequency, weighted by what each adds and taken over inverse squares, is 239 cm⁻¹. That leaves out those under 134 cm⁻¹, which together add only 0.10.", "The lowest optical vibration's kinetic energy is 82% Ir and 14% As, and the highest one's 92% S."]}, "run_times": {"this_property": ["r²SCAN DFPT Γ-point phonons, permittivity and Born charges with their ground state (12 atoms, 96 k-points, further k-points of its own for the field's response): 63 s on 16 vCPUs (AMD EPYC)."]}}